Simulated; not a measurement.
{"formula": "LuCd2SbO6", "space_group": "R3", "property": "Mössbauer parameters", "of": {"nucleus": "121Sb"}, "method": {"name": "r²SCAN", "program": "dft", "known_error": "In our tests its isomer shifts missed 16 measured ones by 0.5 mm/s on average, and its quadrupole couplings missed 83 measured ones of various elements, three of them Sb's, by 10% in the median."}, "notes": ["The parameters are for atoms at rest. Velocities are for the γ ray of 37.13 keV. The coupling is eQVzz, for the ground level's tabulated quadrupole moment Q of −543 mb (Stone, IAEA, INDC(NDS)-0833, 2021).", "The isomer shift is against InSb, from the density at the nucleus by a straight line that is fitted to the measured shifts of 16 sites. In our tests that line put InSb itself at +0.47 mm/s, and not at zero. How well it ranks similar crystals hasn't been tested.", "Spin–orbit coupling is left out, which can move the gradients at and beside Lu and Sb. In our tests it moved some heavy elements' by next to nothing, and Bi's in Bi₂Se₃ by over half.", "The remaining notes are on the crystal's structure and ground state.", "The gap of an oxide of Zn, Cd, In or tetravalent Sn in r²SCAN is often half the real one."], "values": {"sites": {"Sb": {"isomer_shift_mm_per_s": 8.18, "quadrupole_coupling_mm_per_s": -0.11, "Vzz_1e21_V_per_m2": 0.26, "asymmetry": 0, "Vzz_axis": "along c"}}}, "structure": {"cell": {"a": 5.567, "c": 14.372}, "sites": [["Lu", "3a", 0, 0, 0], ["Cd", "3a", 0, 0, 0.2251], ["Cd", "3a", 0, 0, 0.7291], ["Sb", "3a", 0, 0, 0.5044], ["O", "9b", 0.0331, 0.6296, 0.2574], ["O", "9b", 0.0606, 0.3414, 0.0982]], "relaxed_in": "r²SCAN", "starting_structure": "a guess, made by putting other elements into another crystal's structure, and relaxing or resizing it with learned potentials"}, "ground_state": {"method": "r²SCAN", "program": "dft", "energy_above_hull_meV_per_atom": 0, "magnetic_order": "none"}, "notes_on_the_results": {"notes": ["By Löwdin's projections, Sb's valence shell holds 1.00 s and 1.82 p electrons, of which the p orbital along the axis of Vzz holds 0.61 electrons, and the two across it 0.61 each on average. These counts move charge from anions to cations, so they compare only between sites with like neighbours, and to about 0.03 electron. In our tests an imbalance of under 0.2 electron followed the gradient poorly. In a few test crystals an s electron was worth about −19 mm/s of shift, and a p electron +1."]}, "run_times": {"this_property": ["r²SCAN single point with electric field gradients (10 atoms, 7×7×7 k-mesh): 31 s on 4 vCPUs (Intel Xeon).", "r²SCAN single point (10 atoms, 7×7×7 k-mesh): 40 s on 4 vCPUs (Intel Xeon).", "Together these used 4.7 vCPU-minutes."]}}